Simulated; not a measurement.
{"formula": "Te", "space_group": "C2/m", "property": "electron–phonon coupling and superconductivity", "method": {"name": "An attempt at harmonic phonons and their coupling to the electrons by linear response in PBEsol, with spin–orbit coupling", "program": "dft", "known_error": "In our tests on 11 heavy superconductors it gave 0.4 to 3.4 times the measured transition temperatures, and typically 0.8 times."}, "notes": ["The second relaxation and the linear response have no dispersion forces.", "The second relaxation has no spin–orbit coupling.", "It's in PBEsol since the DFT code's linear response in r²SCAN doesn't take spin–orbit coupling."], "structure": {"cell": {"a": 7.538, "b": 4.272, "c": 5.968, "beta": 90.81}, "sites": [["Te", "2a", 0, 0, 0], ["Te", "4i", 0.3119, 0, 0.3381]], "relaxed_in": "r²SCAN+rVV10", "starting_structure": "a calculated one from the Materials Project"}, "values": {"electron_phonon_coupling_lambda": null, "superconducting_temperature_K": null}, "ground_state": {"method": "r²SCAN+rVV10", "program": "dft", "energy_above_hull_meV_per_atom": 58, "magnetic_order": "none"}, "notes_on_the_results": {"notes": ["No value is given. In PBEsol it has an imaginary harmonic phonon, of 7.8i meV at Γ. The crystal may distort, or be held by its atoms' own motion, or the functional may be wrong. In that phonon, Te has 100% of the atoms' mean square displacement. That displacement is 100% along b. Of the mean square motion between Te and its nearest neighbours (Te), 32% is along the bonds and the rest across them. The run stops at the first phonon past about 2.5i meV, so any that it hadn't reached may be more strongly imaginary. For the linear response, the crystal was first relaxed again in PBEsol, where its volume is 2.7% smaller and its cell's proportions change by 2%.", "The remaining notes are on the crystal's structure and ground state.", "The crystal lies 58 meV per atom above another structure of this formula, a measured one (COD 9008580) in space group P3_221, whose strongest bonds, judged by their lengths, form chains.", "Spin–orbit coupling takes the ground state's density of states at the Fermi level from 0.16 to 0.20 per eV per atom."]}, "run_times": {"this_property": ["PBEsol single point (3 atoms, 96 k-points): 4 s on 4 vCPUs (AMD EPYC).", "PBEsol relaxation (3 atoms, 400 k-points, 10 steps): 21 s on 4 vCPUs (AMD EPYC).", "PBEsol relaxation (3 atoms, 2,560 k-points, 7 steps): 28 s on 16 vCPUs (AMD EPYC).", "PBEsol+SOC DFPT electron–phonon coupling with its ground state, Boltzmann resistivity and Eliashberg equations, stopped early after an imaginary phonon (3 atoms, 486 k-points, 18-point q-mesh): 1.8 min on 60 vCPUs (AMD EPYC).", "Together these used 1.9 vCPU-hours."]}}